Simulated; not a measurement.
{"formula": "KTiO(AsO4)", "space_group": "Pna2_1", "property": "relaxed structure and ground state", "method": {"name": "PBE+D3", "program": "dft", "in_general": "The crystal is relaxed with density functional theory in a plane-wave PAW code, using PBE+D3, with spin. That is PBE, a GGA functional, with the D3(BJ) correction for dispersion forces. DFT starts from a learned potential's guess (PET-MAD or PET-OMat) where that lies near the starting structure, and from the starting structure too where the guess goes far. A few collinear magnetic orders are tried wherever a moment survives, and the relaxation keeps the starting symmetry unless such an order lowers it. All this is at 0 K, for perfectly ordered crystals, without zero-point energy, spin–orbit coupling or a Hubbard U."}, "structure": {"cell": {"a": 13.185, "b": 6.605, "c": 10.794}, "sites": [["K", "4a", 0.1091, 0.1987, 0], ["K", "4a", 0.1205, 0.7805, 0.2551], ["Ti", "4a", 0.1264, 0.5092, 0.5673], ["Ti", "4a", 0.2437, 0.7683, 0.821], ["As", "4a", 0.0037, 0.3291, 0.3109], ["As", "4a", 0.1803, 0.0119, 0.5611], ["O", "4a", 0.0034, 0.5411, 0.6739], ["O", "4a", 0.0128, 0.5041, 0.424], ["O", "4a", 0.0969, 0.831, 0.8355], ["O", "4a", 0.1088, 0.1792, 0.2941], ["O", "4a", 0.1025, 0.2111, 0.5908], ["O", "4a", 0.1071, 0.8097, 0.5221], ["O", "4a", 0.2151, 0.5639, 0.6854], ["O", "4a", 0.2204, 0.4559, 0.4359], ["O", "4a", 0.2355, 0.5434, 0.9411], ["O", "4a", 0.2427, 0.4729, 0.1861]], "relaxed_in": "PBE+D3", "starting_structure": "a measured one from the Crystallography Open Database", "before_relaxation": {"space_group": "Pna2_1", "cell": {"a": 13.13, "b": 6.581, "c": 10.781}, "sites": [["K", "4a", 0.1075, 0.1977, 0], ["K", "4a", 0.1227, 0.7802, 0.2568], ["Ti", "4a", 0.1256, 0.5058, 0.5689], ["Ti", "4a", 0.2472, 0.7678, 0.819], ["As", "4a", 0.0019, 0.3304, 0.3113], ["As", "4a", 0.1814, 0.0065, 0.5592], ["O", "4a", 0.0066, 0.5341, 0.6784], ["O", "4a", 0.0129, 0.4948, 0.4274], ["O", "4a", 0.0988, 0.8262, 0.8311], ["O", "4a", 0.1061, 0.1822, 0.2926], ["O", "4a", 0.1057, 0.2065, 0.5872], ["O", "4a", 0.1081, 0.8057, 0.5229], ["O", "4a", 0.2177, 0.5555, 0.6813], ["O", "4a", 0.2206, 0.4569, 0.4313], ["O", "4a", 0.238, 0.5414, 0.9376], ["O", "4a", 0.2404, 0.4648, 0.18]]}}, "values": {"volume_Å3_per_atom": 14.69, "density_g_per_cm3": 3.42, "formation_energy_eV_per_atom": -2.169, "band_gap_eV": 3.16, "least_direct_gap_eV": 3.16, "magnetic_order": "none"}, "measured": ["Measured at an unlisted temperature: a = 13.130 Å, b = 6.581 Å and c = 10.781 Å (Mayo et al., Acta Crystallographica B, 1994; COD 2101228). The relaxed volume is 0.9% larger. In the measured cell, the relaxed fractional coordinates put every atom within 0.09 Å of its measured place."], "notes_on_the_results": {"notes": ["Relaxed KTiO(AsO₄): space group Pna2_1, 64 atoms in the primitive cell, 14.69 Å³ per atom, 3.42 g/cm³", "Neighbours: K1 and K2 have 9 O at 2.67 to 3.43 Å [more O from 3.82 Å]. Ti1 and Ti2 have 6 O at 1.77 to 2.15 Å [TiO₆ octahedron, uneven bonds, angles 76 to 102°]. As1 and As2 have 4 O at 1.68 to 1.72 Å [AsO₄ tetrahedron, angles 103 to 116°]. O1, O2 and O6 have 1 As at 1.68 to 1.71 Å, 1 Ti at 2.00 to 2.15 Å (As–O–Ti 125 to 129°) and 2 K at 2.67 to 2.95 Å. O3 has 1 As at 1.72 Å, 1 Ti at 1.99 Å (As–O–Ti 128°) and 1 K at 3.01 Å. O4, O9 and O10 have 1 As at 1.71 to 1.72 Å, 1 Ti at 1.97 to 2.05 Å (As–O–Ti 123 to 129°) and 2 K (1 at 2.67 to 2.89 and 1 at 3.18 to 3.26 Å). O5 has 1 As at 1.70 Å, 1 Ti at 2.01 Å (As–O–Ti 130°) and 1 K at 3.43 Å. O7 has 2 Ti at 1.77 and 2.03 Å (141° apart) and 2 K at 2.96 and 3.19 Å. O8 has 2 Ti at 1.82 and 1.92 Å (143° apart) and 2 K at 2.85 and 3.18 Å. The shortest K–As distance is 3.41 Å, Ti–Ti 3.54 Å, K–Ti 3.73 Å and K–K 3.90 Å.", "Formation energy: −2.169 eV per atom, from bcc K (space group Im-3m), ω-Ti (space group P6/mmm; PBE+D3 puts this form 15 meV per atom lower than hcp Ti), grey As (space group R-3m) and O₂ molecules.", "Magnetism: no moments survive from a start with parallel spins.", "Band gap (PBE+D3): 3.16 eV, direct, at Γ."]}, "run_times": {"this_calculation": ["The learned potential PET-MAD, first guess at the structure, which DFT may not use (64 atoms): 21 s on 4 vCPUs (AMD EPYC).", "PBE+D3 single point, 2 runs (64 atoms): 21 s (12 k-points, spin-polarised) and 31 s (54 k-points) on 16 vCPUs (AMD EPYC).", "PBE+D3 relaxation (64 atoms, 12 k-points, 7 steps): 55 s on 16 vCPUs (Intel Xeon).", "PBE+D3 single point with band energies, 2 runs (64 atoms, 12 k-points): 36 s (bands at 15 k-points) and 40 s (bands at 39 k-points) on 16 vCPUs (AMD EPYC).", "s-dftd3, D3 dispersion energies at several volumes (64 atoms): 1 s on 4 vCPUs (AMD EPYC).", "Together these used 50 vCPU-minutes."]}}